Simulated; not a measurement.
{"formula": "LuPd2Sn", "space_group": "Fm-3m", "property": "relaxed structure and formation energy", "method": {"name": "r²SCAN", "program": "our DFT code", "known_error": "On alloys and other crystals with few anions or none in our tests, it missed measured formation enthalpies by 0.05 eV per atom and volumes by 1.5% on average. Its competing phases and elements may have used any of our builds. Put on one zero, their energies agreed within 0.13 meV per atom in nine of ten, but about one magnetic run in fifty ended in another state."}, "notes": ["A learned potential took the relaxation's first steps, and DFT finished it. No distortion of lower symmetry was looked for, except any that an order of spins or orbitals brings, so the crystal may be unstable against one.", "The values with spin–orbit coupling rest on a further run, with no atom moved. All the others leave it out.", "The hull is built from a list of measured and predicted phases of these elements, in the same method. Most of those were relaxed by a learned potential and then loosely by DFT, which in a few left the potential's cell as it was.", "In our tests the cohesive energies of 22 transition metals missed by 0.4 eV per atom on average, and a compound carries its elements' errors in proportion.", "The states at the Fermi level are averaged over about 0.1 eV.", "The formation energy is relative to hcp Lu (ferromagnetic in r²SCAN, unlike the real metal; the moments lower that metal by about 25 meV per Lu atom), fcc Pd (ferromagnetic in r²SCAN, unlike the real metal; the moments lower that metal by about 10 meV per Pd atom) and grey Sn.", "r²SCAN puts grey tin, the reference for Sn, about 0.1 eV per atom too far below white tin, the metal (against the real difference in Mehl et al., arXiv:2010.07168). So a metal's formation energy can be about 0.1 eV too high for each Sn atom, as our fit to measured intermetallics also finds, with a wide scatter. That changes its energy above the hull only where elemental Sn is a competing phase."], "structure": {"cell": {"a": 6.666}, "sites": [["Lu", "4a", 0, 0, 0], ["Pd", "8c", 0.25, 0.25, 0.25], ["Sn", "4b", 0.5, 0.5, 0.5]], "relaxed_in": "r²SCAN", "before_relaxation": {"source": "a measured one from the Crystallography Open Database", "space_group": "Fm-3m", "cell": {"a": 6.645}, "sites": [["Lu", "4a", 0, 0, 0], ["Pd", "8c", 0.25, 0.25, 0.25], ["Sn", "4b", 0.5, 0.5, 0.5]]}}, "values": {"formation_energy_eV_per_atom": -0.891, "energy_above_hull_meV_per_atom": 0, "cohesive_energy_eV_per_atom": 4.84, "band_gap_eV": 0.0, "states_at_fermi_level_per_eV_per_atom": 0.4, "unenhanced_sommerfeld_coefficient_mJ_per_K2_per_mol_of_atoms": 0.94, "density_g_per_cm3": 11.36, "volume_Å3_per_atom": 18.51, "magnetic_order": "none", "formation_energy_with_spin_orbit_eV_per_atom": -0.887, "band_gap_with_spin_orbit_eV": 0.0, "states_at_fermi_level_with_spin_orbit_per_eV_per_atom": 0.4, "dimensions_of_bonding": 3, "is_polar": false, "nearest_neighbours_Å": {"Lu–Pd": 2.89, "Pd–Sn": 2.89}, "neighbours": {"Lu": "8 Pd at 2.89 Å and 6 Sn at 3.33 Å", "Pd": "4 Lu at 2.89 Å, 4 Sn at 2.89 Å and 6 Pd at 3.33 Å", "Sn": "8 Pd at 2.89 Å and 6 Lu at 3.33 Å"}, "lowest_mixture_of_other_formulas": [{"formula": "LuPdSn", "space_group": "P-62m", "share_of_atoms": 0.5, "formation_energy_eV_per_atom": -0.919, "structure_is_from": "the Materials Project"}, {"formula": "LuPd3", "space_group": "Pm-3m", "share_of_atoms": 0.333, "formation_energy_eV_per_atom": -0.918, "structure_is_from": "the Materials Project"}, {"formula": "PdSn", "space_group": "Pnma", "share_of_atoms": 0.167, "formation_energy_eV_per_atom": -0.503, "structure_is_from": "the Materials Project"}], "energy_above_that_mixture_meV_per_atom": -42}, "measured": ["Measured at an unlisted temperature: a = 6.645 Å (Malik et al., Physical Review B 31, 6971, 1985; COD 1522423). The relaxed volume is 0.9% larger.", "The measured superconducting critical temperature is 3.05 K, by transport measurements (quoted by Guo et al., arXiv:1811.06401, 2018).", "Measured: volume 18.34 Å³/atom (diffraction)."], "repeats": [{"of": "relaxation and ground state", "report": ["VASP relaxed LuPd₂Sn again in r²SCAN, from our DFT code's structure but with its own starting spins, with VASP's own PAW files and energies of the elements. Our DFT code's values are in brackets.", "It has space group Fm-3m, with a = 6.674 Å (6.666 Å).", "Formation energy: −0.885 eV per atom (−0.891).", "Volume: 18.58 Å³ per atom (18.51).", "Gap: 0.00 eV (0.00)."], "run_times": {"this_calculation": ["The learned potential PET-OMat, finite-difference Hessian to precondition DFT's relaxation, 2 runs (4 atoms): 15 to 18 s each on 4 vCPUs (Intel Xeon)."]}}], "notes_on_the_results": {"notes": ["Learned potentials relaxed some other structures of this formula and put them higher, and DFT didn't calculate them. The nearest is in space group Pnma, and is estimated to lie about 90 meV per atom higher.", "The relaxed crystal is itself among the listed phases, one from the Materials Project, and the Materials Project or the COD lists a sample in its space group.", "No lower state came from starting with parallel spins."]}, "run_times": {"relaxation_and_ground_state": ["Our DFT code, r²SCAN single point, 4 runs (4 atoms): from 5 s (432 k-points, light settings) to 6 s (432 k-points, spin-polarised, light settings) on 4 vCPUs (AMD EPYC), summing to 23 s.", "Our DFT code, r²SCAN relaxation, 2 runs (4 atoms): 8 s (8×8×8 k-mesh, 4 steps) and 12 s (14×14×14 k-mesh, 3 steps) on 4 vCPUs (AMD EPYC).", "Our DFT code, r²SCAN single point with band energies (4 atoms, 9×9×9 k-mesh, bands at 108 k-points): 8 s on 4 vCPUs (AMD EPYC).", "Our DFT code, r²SCAN single point with density of states (4 atoms, 12×12×12 k-mesh): 8 s on 4 vCPUs (Intel Xeon).", "Our DFT code, r²SCAN+SOC single point with density of states (4 atoms, 12×12×12 k-mesh): 9 s on 16 vCPUs (AMD EPYC).", "Together these used 6.3 vCPU-minutes."]}}